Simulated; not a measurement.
{"formula": "ScPdPtAl", "space_group": "F-43m", "property": "relaxed structure and formation energy", "method": {"name": "r²SCAN", "program": "our DFT code", "known_error": "On alloys and other crystals with few anions or none in our tests, it missed measured formation enthalpies by 0.05 eV per atom and volumes by 1.5% on average. Its competing phases and elements may have used any of our builds. Put on one zero, their energies agreed within 0.13 meV per atom in nine of ten, but about one magnetic run in fifty ended in another state."}, "notes": ["A learned potential took the relaxation's first steps, and DFT finished it. No distortion of lower symmetry was looked for, except any that an order of spins or orbitals brings, so the crystal may be unstable against one.", "The values with spin–orbit coupling rest on a further run, with no atom moved. All the others leave it out. In our tests on six compounds, our DFT code and VASP differed by 0.01 eV per atom on average in the coupling's effect on the formation energy.", "The hull is built from a list of measured and predicted phases of these elements, in the same method. Most of those were relaxed by a learned potential and then loosely by DFT, which in a few left the potential's cell as it was.", "In our tests the cohesive energies of 22 transition metals missed by 0.4 eV per atom on average, and a compound carries its elements' errors in proportion.", "The states at the Fermi level are averaged over about 0.1 eV.", "The formation energy is relative to hcp Sc (ferromagnetic in r²SCAN, unlike the real metal; the moments lower that metal by about 40 meV per Sc atom), fcc Pd (ferromagnetic in r²SCAN, unlike the real metal; the moments lower that metal by about 10 meV per Pd atom), fcc Pt and fcc Al.", "Our list of phases has no other structure of this formula, so none was compared."], "values": {"formation_energy_eV_per_atom": -1.11, "energy_above_hull_meV_per_atom": 21, "cohesive_energy_eV_per_atom": 5.46, "band_gap_eV": 0.0, "states_at_fermi_level_per_eV_per_atom": 0.44, "unenhanced_sommerfeld_coefficient_mJ_per_K2_per_mol_of_atoms": 1.04, "density_g_per_cm3": 9.73, "volume_Å3_per_atom": 15.93, "magnetic_order": "none", "formation_energy_with_spin_orbit_eV_per_atom": -1.096, "band_gap_with_spin_orbit_eV": 0.0, "states_at_fermi_level_with_spin_orbit_per_eV_per_atom": 0.45, "dimensions_of_bonding": 3, "is_polar": false, "nearest_neighbours_Å": {"Pd–Al": 2.75, "Sc–Pd": 2.75, "Sc–Pt": 2.75}, "neighbours": {"Sc": "4 Pd at 2.75 Å, 4 Pt at 2.75 Å and 6 Al at 3.17 Å", "Pd": "4 Al at 2.75 Å, 4 Sc at 2.75 Å and 6 Pt at 3.17 Å", "Pt": "4 Sc at 2.75 Å, 4 Al at 2.75 Å and 6 Pd at 3.17 Å", "Al": "4 Pd at 2.75 Å, 4 Pt at 2.75 Å and 6 Sc at 3.17 Å"}, "lowest_mixture_of_other_formulas": [{"formula": "ScPd5Al2", "space_group": "I4/mmm", "share_of_atoms": 0.4, "formation_energy_eV_per_atom": -0.944, "structure_is_by_analogy": true}, {"formula": "ScPtAl", "space_group": "Pnma", "share_of_atoms": 0.3, "formation_energy_eV_per_atom": -1.232, "structure_is_by_analogy": true}, {"formula": "ScPt", "space_group": "Cmcm", "share_of_atoms": 0.15, "formation_energy_eV_per_atom": -1.32, "structure_is_from": "OQMD"}, {"formula": "ScPt3Al2", "space_group": "P6_3/mmc", "share_of_atoms": 0.15, "formation_energy_eV_per_atom": -1.243, "structure_is_by_analogy": true}], "energy_above_that_mixture_meV_per_atom": 21}, "structure": {"cell": {"a": 6.341}, "sites": [["Sc", "4a", 0, 0, 0], ["Pd", "4c", 0.25, 0.25, 0.25], ["Pt", "4d", 0.75, 0.75, 0.75], ["Al", "4b", 0.5, 0.5, 0.5]], "relaxed_in": "r²SCAN", "before_relaxation": {"source": "a calculated one from the Open Quantum Materials Database", "space_group": "F-43m", "cell": {"a": 6.379}, "sites": [["Sc", "4a", 0, 0, 0], ["Pd", "4c", 0.25, 0.25, 0.25], ["Pt", "4d", 0.75, 0.75, 0.75], ["Al", "4b", 0.5, 0.5, 0.5]]}}, "notes_on_the_results": {"notes": ["The ScPt in the mixture lies 15 meV per atom below a measured form, which is in space group Pm-3m (COD 1523662).", "No lower state came from starting with parallel or opposed spins."]}, "run_times": {"relaxation_and_ground_state": ["The learned potential PET-MAD, first guess at the structure, which DFT may not use (4 atoms): 16 s on 4 vCPUs (AMD EPYC).", "Our DFT code, r²SCAN single point, 7 runs: from 5 s (4 atoms, 8×8×8 k-mesh, light settings) to 18 s (8 atoms, 256 k-points, spin-polarised, light settings) on 4 vCPUs (AMD EPYC), summing to 62 s.", "Our DFT code, r²SCAN relaxation, 2 runs (4 atoms): 7 s (9×9×9 k-mesh, 4 steps) and 14 s (15×15×15 k-mesh, 3 steps) on 4 vCPUs (AMD EPYC).", "Our DFT code, r²SCAN single point with band energies (4 atoms, 9×9×9 k-mesh, bands at 132 k-points): 9 s on 4 vCPUs (AMD EPYC).", "Our DFT code, r²SCAN single point with density of states (4 atoms, 13×13×13 k-mesh): 11 s on 4 vCPUs (AMD EPYC).", "Our DFT code, r²SCAN+SOC single point with density of states (4 atoms, 13×13×13 k-mesh): 7 s on 16 vCPUs (AMD EPYC).", "Together these used 9.8 vCPU-minutes."]}}